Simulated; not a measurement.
{"formula": "Na2TlMnF8", "space_group": "C2/m", "property": "effective masses", "method": {"name": "r²SCAN+U without spin–orbit coupling or phonons, as the bare bands' conductivity masses, averaged over each edge's carriers at 300 K", "program": "The DFT code and BoltzTraP2 26.3.1"}, "notes": ["A carrier's mass is the harmonic mean over directions.", "The distance to the next band is the least at one k-point, among the states within 0.1 eV of the edge.", "A density-of-states mass is that of one band with both spins which would hold as many carriers.", "The moments are held in their order, which a real crystal may have lost at 300 K. Another order, even of nearly the same energy, can halve or double a heavy mass.", "Values are capped at 50 mₑ. A heavier mass is only rough, and the interpolation's noise can make it far too light.", "These masses can depend strongly on the U, and with the same U two codes differed by a quarter in one of our tests. Real carriers in such a crystal may hop as small polarons, which are left out.", "The remaining notes are on the crystal's structure and ground state.", "In our tests on five chlorides and bromides, the gap in r²SCAN with a U was up to 1.5 eV too narrow. We have tested no fluoride, whose gap may be several eV too narrow.", "r²SCAN+U can choose the wrong magnetic order, or give one to a crystal that really has none."], "caution": "Some of these results are doubtful; see the notes after them.", "structure": {"cell": {"a": 7.158, "b": 6.891, "c": 6.762, "beta": 91.44}, "sites": [["Na", "4i", 0.498, 0, 0.7373], ["Tl", "2a", 0, 0, 0], ["Mn", "2c", 0, 0, 0.5], ["F", "4g", 0, 0.3003, 0], ["F", "4h", 0, 0.2638, 0.5], ["F", "4i", 0.1796, 0, 0.7226], ["F", "4i", 0.1873, 0, 0.2652]], "relaxed_in": "r²SCAN+U (U = 1.7 eV on Mn)", "starting_structure": "a calculated one from the Alexandria database"}, "values": {"electron_mass_mₑ": 3.9, "electron_masses_by_direction_mₑ": {"along b": 2.9, "at 3° from the normal to the ab plane": 3.0, "at 3° from a": 12}, "electron_density_of_states_mass_mₑ": 2.5, "effective_density_of_conduction_states_at_300_K_per_cm3": 9.7e+19, "conduction_bottom_at": "Γ", "distance_to_the_next_conduction_band_of_its_spin_eV": 0.57, "distance_to_the_conduction_bottom_of_the_other_spin_eV": 0.28, "hole_mass_mₑ": 8.0, "hole_masses_by_direction_mₑ": {"along c": 2.7, "along a": "over 50", "along b": "over 50"}, "hole_density_of_states_mass_mₑ": 13, "effective_density_of_valence_states_at_300_K_per_cm3": 1.2e+21, "valence_top_at": "Γ", "distance_to_the_next_valence_band_of_its_spin_eV": 1.22, "distance_to_the_valence_top_of_the_other_spin_eV": 1.62}, "ground_state": {"method": "r²SCAN+U", "program": "dft", "energy_above_hull_meV_per_atom": 29, "magnetic_order": "ferromagnetic", "kind_of_order_is_decided_in_this_method": false}, "notes_on_the_results": {"notes": ["Holes, whose edge lies at Γ: 2.70 mₑ along c, 330 along a and 460 along b, with a harmonic mean of 7.98. Their density-of-states mass, that of one band with both spins which would hold as many carriers as all their valleys do, is 13.0 mₑ. At the edge's own wavevector, the next band of its spin lies 1.44 eV lower. Among the states within 0.1 eV of the edge, that vertical distance falls to about 1.22 eV. The other spin's edge lies about 1.62 eV lower.", "The gap of these bands, 2.10 eV, is well under HSE06's, 3.70, but HSE06 can overstate the gaps of such compounds, so either may be the nearer.", "The remaining notes are on the crystal's structure and ground state.", "The magnetic order is undecided, since the lowest states are too close to rank with confidence.", "The gap depends on the order: in r²SCAN+U and on the same k-points, another state, with opposed spins and no net moment, has a gap that is 0.12 eV wider."], "on_the_method": {"known_error": "We have no test on magnets or on bands as narrow as its electrons' and holes', whose masses depend strongly on the functional and the U, and whose real carriers often hop as small polarons."}}, "run_times": {"this_property": ["r²SCAN+U single point with band energies, 6 runs (12 atoms, 256 k-points, spin-polarised): from 7 s (bands at 1 k-point) to 25 s (bands at 320 k-points) on 16 vCPUs, summing to 1.8 min.", "BoltzTraP2, band interpolation and Boltzmann transport (12 atoms, 3 bands, 361 irreducible k-points): 5 s on 4 vCPUs (AMD EPYC).", "Together these used 29 vCPU-minutes."]}}